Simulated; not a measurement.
{"formula": "InClF2", "space_group": "P4_2/mnm", "property": "Bader charges", "method": {"name": "r²SCAN, with Bader's analysis of the density", "program": "our DFT code", "known_error": "In our tests on over 100 crystals, our DFT code's and VASP's mean charges of an element differed by 0.01 e in the median, and by about 0.3 e at most, in perchlorates, where our DFT code's match a calculation with all the electrons."}, "notes": ["A Bader charge is not an oxidation state: in a salt it's usually smaller, and in an alloy it also counts how the atoms share the space.", "Our own script averages the atoms' charges, and gives any maximum of the density on a bond between two like atoms of a non-metal or metalloid to those atoms.", "The remaining notes are on the crystal's structure and ground state.", "The gap of a halide in r²SCAN is typically 25 to 35% too narrow, by our tests."], "structure": {"cell": {"a": 5.134, "c": 10.736}, "sites": [["In", "4e", 0, 0, 0.1726], ["Cl", "4f", 0.2324, 0.2324, 0], ["F", "8j", 0.2132, 0.2132, 0.3035]], "relaxed_in": "r²SCAN", "starting_structure": "a calculated one, made by putting other elements into a structure from the Materials Project or the Crystallography Open Database and relaxing it with the learned potential PET-OMat"}, "values": {"mean_charges_e": {"In": 2.08, "Cl": -0.56, "F": -0.76}, "mean_basin_volumes_Å3": {"In": 12.0, "Cl": 28.5, "F": 15.1}}, "ground_state": {"method": "r²SCAN", "program": "our DFT code", "energy_above_hull_meV_per_atom": 11, "magnetic_order": "none"}, "run_times": {"this_property": ["Our DFT code, r²SCAN single point with Bader charges (16 atoms, 128 k-points): 15 s on 4 vCPUs (AMD EPYC)."]}}